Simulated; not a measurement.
{"formula": "K2Pb(OH)6", "space_group": "R-3", "property": "point defect", "of": {"defect": "Sb on Pb's site"}, "method": {"name": "HSE06 supercell at one k-point, with the atoms held where r²SCAN left them after a search in PBEsol, and corrected for its size", "program": "VASP 6.6.1, with our DFT code for the band gap and the permittivities, and pydefect 0.10.1 for the correction"}, "notes": ["Charges from +1 to −1 were calculated, in a supercell of 105 atoms whose images lie 11.0 Å apart. There, at one mean-value k-point, away from Γ, VASP relaxed eleven defect structures with PBEsol, and then, with r²SCAN, the best at each charge that the defect held. A relaxation stops, often at its first step in the second functional, once it is predicted to gain under 4 meV more in the first or 8 meV in the second, and that gain is counted. One that runs out of steps may have up to 50 meV left. The size correction (after Kumagai and Oba) uses a static permittivity of 7.0 to 7.9 by axis.", "VASP then ran HSE06 on three of the defect's structures and on the perfect cell, with the atoms held. Those are the states that were stable in r²SCAN or might become so, and the hybrid hasn't tested any other charge. The valence-band top is the perfect cell's highest level, moved by r²SCAN's step from its k-point to the true top, and the gap of 3.8 eV is HSE06's by our DFT code. These values leave out spin–orbit coupling, which hardly changes the ground state's gap.", "Only the nearest neighbours are listed, so longer bonds may be left out.", "In such a compound of Pb, HSE06's gap may be too wide as well as too narrow, and the levels' depths err with it.", "The remaining notes are on the crystal's structure and ground state.", "The gap in r²SCAN is typically 20 to 30% too narrow, by our tests."], "caution": "Some of these results are doubtful; see the notes after them.", "values": {"host_band_gap_eV": 3.79, "stable_charges": null, "transition_levels": [{"charges": "+1/-1", "above_valence_band_eV": null, "below_conduction_band_eV": null}]}, "structure": {"cell": {"a": 6.641, "c": 12.839}, "sites": [["K", "6c", 0, 0, 0.2875], ["Pb", "3a", 0, 0, 0], ["O", "18f", 0.0293, 0.4472, 0.762], ["H", "18f", 0.0018, 0.449, 0.1953]], "relaxed_in": "r²SCAN", "starting_structure": "a calculated one from the Materials Project"}, "ground_state": {"method": "r²SCAN", "program": "our DFT code", "energy_above_hull_meV_per_atom": 0, "magnetic_order": "none"}, "notes_on_the_results": {"notes": ["As the Fermi level rises through the gap, the defect's charge seems to go from +1 to −1. (+1/−1) isn't settled: at a charge of 0, the study in r²SCAN, with self-interaction taken out, traps its electron, and the hybrid binds it less than that study does, and by under 0.6 eV if at all, on a structure from that study. Whatever that state's energy, the charges +1 and −1 cross 3.25 eV above the valence-band top and 0.55 eV below the conduction-band bottom, so the donor level is at least that deep. The charge of −1 may not be stable at all, since the state at a charge of 0 may lie lower.", "Counting from the valence-band top, the study from r²SCAN's energies, in the same gap, has (+1/0) at 2.81 eV; (0/−1) unsettled at 3.58 eV. That study's energy at a charge of 0 isn't plain r²SCAN's, whose self-interaction tends to spread a carrier. The trapped electron's energy is taken from its orbital, as calculated in the same structure without that carrier. Not all of that study's levels are settled.", "At a charge of +1, it has 6 O at 1.98 to 2.02 Å and 6 H at 2.53 to 2.57 Å, where Pb had 6 O at 2.18 Å and 6 H at 2.64 Å. At a charge of −1, it has 6 O at 1.91 to 2.02 Å and 5 H at 2.51 to 2.57 Å, where Pb had 6 O at 2.18 Å and 6 H at 2.64 Å (of which 1 H is now 2.88 Å away).", "At a charge of +1, HSE06 leaves a force of 1.0 eV/Å, net of any in the perfect cell, on an atom, so that state might gain up to some tenths of an eV by relaxing. With self-interaction taken out, the study in r²SCAN traps an electron 0.98 eV from the conduction-band bottom, at a charge of 0. Methods can differ by half an eV or more on such a carrier, even on one structure.", "These further numbers aren't settled. A state at a charge of 0 isn't counted, since a carrier is bound less than in r²SCAN with its self-interaction taken out. If it is counted, then by HSE06's own states, at +1, 0 and −1, the metastable (+1/0) lies 0.22 eV below the conduction-band bottom."], "on_the_method": {"known_error": "Twenty donors' levels were 0.13 eV from measured ones on average, but the eight deeper than 0.1 eV were 0.3 off and the worst 1.2."}}, "run_times": {"this_property": ["Our DFT code, r²SCAN single point (15 atoms, 4×4×4 k-mesh): 5 s on 4 vCPUs (Intel Xeon).", "Our DFT code, HSE06 single point (15 atoms, 4×4×4 k-mesh): 23 s on 16 vCPUs (Intel Xeon).", "Our DFT code, r²SCAN single point with band energies (15 atoms, 5×5×5 k-mesh, bands at 4 k-points): 9 s on 4 vCPUs (Intel Xeon).", "Our DFT code, r²SCAN DFPT Γ-point phonons, permittivity and Born charges with their ground state (15 atoms, 80 k-points, further k-points of its own for the field's response): 22 s on 16 vCPUs (AMD EPYC).", "pydefect, finite-size charge corrections, 17 runs: 2 to 4 s each on 4 vCPUs, summing to 43 s.", "Its runs, timed or not, include those on the perfect crystal, and the semilocal search for the defect's structures."]}}